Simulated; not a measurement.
{"title": "P in place of Si, by its depth in Si(001)-2×1, with its top layer of As", "sort": "surface segregation", "process": "epitaxy on Si from the vapour, or its doping, pretreatment or contamination", "equation": "P (deep) + Si (shallow) → P (shallow) + Si (deep)", "surface": "Si(001)-2×1, with its top layer of As: rows of dimers, eight to a cell. It is clean.", "series": [{"series": "surface segregation, as the top layers change (dopant: P; crystal: Si; face: (001)-2×1; cover: none)", "what_changes": "the top layers", "here": "with its top layer of As, where the dopant replaces only Si, whose outermost layer is the buried second one"}, {"series": "surface segregation, as the dopant changes (crystal: Si; face: (001)-2×1; cover: none; top layers: with its top layer of As; where the dopant replaces only Si, whose outermost layer is the buried second one)", "what_changes": "the dopant", "here": "P"}], "method": {"slab": "The slab has 14 atomic layers, and was built at the bulk's r²SCAN+rVV10 lattice constants. Its lowest two layers are held, as is the underside's ending of H. The top's reconstruction and cover were chosen, and weren't tested against others. The dopant was relaxed from the lattice's sites. No other form, such as an interstitial, was searched for. For this record DFT relaxed all but the 64 held atoms of the slab's 256 (Si₂₀₇As₁₆PH₃₂), in a periodic cell of 15.37 by 15.37 Å at 90° (2.36 nm²) that is 32.5 Å high.", "dft": "Plane-wave PAW DFT in our DFT code, with a cutoff of 510 eV (around which the plane waves fade out), the single k-point (0.25, 0.25), Gaussian smearing of 0.02 eV and a dipole correction. Structures were converged on r²SCAN+rVV10's own forces, to 0.03 eV/Å unless a doubt says otherwise, by our optimiser, in which a learned potential only chooses the next point. Each energy is then a single point with a search for lower electronic states, magnetic ones included. The values in HSE06-D3(BJ), rev-vdW-DF2 and RPBE are such single points on r²SCAN+rVV10's structures, and not those methods' own minima or saddles. RPBE has no dispersion term, so can put a state that dispersion binds, as it does a large adsorbed molecule, far too high.", "search": "Each slab was relaxed by DFT from the built lattice, with no search for rebuilt forms, so a lower form may exist.", "warnings": "The optimiser's points go through the program's interface for dynamics, which can warn of a trajectory's energy whenever the search jumps to an unrelated structure. A real change of electronic state at a given structure shows against its single point, and is then listed as a doubt."}, "known_errors": ["This sort of step missed our check against measurements. Against 6 measured segregation enthalpies on Si(001) and Ge(001), r²SCAN+rVV10 was off by 0.29 eV on average (53% of their mean size), and too low in 4. On the same structures the error was 0.30 eV (53%) in HSE06-D3(BJ), 0.26 eV (47%) in rev-vdW-DF2, 0.28 eV (51%) in RPBE. Of 9 differences over 0.3 eV between those cases, r²SCAN+rVV10 had the right sign in 8, and was off by 0.39 eV (72%) on average. The references are all one laboratory's, from growth that may not have reached equilibrium, and no compound was checked.", "On our structures, mostly of non-metals, VASP's single points repeated 133 of r²SCAN+rVV10's barriers to 0.008 eV on average (1% of their mean size), and 159 reaction energies to 0.012 eV (1%). A finer k-mesh moved such values by under 0.01 eV on average (under 1%), and by 0.17 eV at most.", "Segregation energies can depend more on the k-mesh than that average, where the dopant gives a carrier. A dopant can also give its carrier to the surface's own states, and its energy then needn't have levelled off by the deep reference's layer.", "Energies are electronic ones, extrapolated to no smearing, with no zero-point, thermal or entropy terms and no spin–orbit coupling. They hold for this slab and coverage, and the slab's size wasn't varied for this case."], "values": [{"quantity": "segregation energy to the second atomic layer", "definition": "The neutral slab's energy with the P atom there, less that with it in the ninth atomic layer, so it's negative where the shallower site is favoured. There is one P atom to 236 Å² of the face, so neither state is the dilute bulk's.", "eV": {"r²SCAN+rVV10": 0.36, "HSE06-D3(BJ)": 0.32, "rev-vdW-DF2": 0.32, "RPBE": 0.31}, "agreement": "The slab's 3 methods with dispersion agree on the sign, and span 0.04 eV, or 11% of r²SCAN+rVV10's value. RPBE, without dispersion, has the same sign as r²SCAN+rVV10."}, {"quantity": "segregation energy to the third atomic layer (between the dimer rows)", "definition": "As for the value before, at this site.", "eV": {"r²SCAN+rVV10": 0.3, "HSE06-D3(BJ)": 0.3, "rev-vdW-DF2": 0.27, "RPBE": 0.28}, "agreement": "The slab's 3 methods with dispersion agree on the sign, and span 0.03 eV, or 10% of r²SCAN+rVV10's value. RPBE, without dispersion, has the same sign as r²SCAN+rVV10."}, {"quantity": "segregation energy to the third atomic layer (under a dimer row)", "definition": "As for the value before, at this site.", "eV": {"r²SCAN+rVV10": -0.23, "HSE06-D3(BJ)": -0.33, "rev-vdW-DF2": -0.15, "RPBE": -0.09}, "agreement": "The slab's 3 methods with dispersion agree on the sign, and span 0.18 eV, or 78% of r²SCAN+rVV10's value. RPBE, without dispersion, has the same sign as r²SCAN+rVV10."}, {"quantity": "segregation energy to the fourth atomic layer (between the dimer rows)", "definition": "As for the value before, at this site.", "eV": {"r²SCAN+rVV10": 0.2, "HSE06-D3(BJ)": 0.19, "rev-vdW-DF2": 0.18, "RPBE": 0.21}, "agreement": "The slab's 3 methods with dispersion agree on the sign, and span 0.02 eV, or 10% of r²SCAN+rVV10's value. RPBE, without dispersion, has the same sign as r²SCAN+rVV10."}, {"quantity": "segregation energy to the fourth atomic layer (under a dimer row)", "definition": "As for the value before, at this site.", "eV": {"r²SCAN+rVV10": -0.13, "HSE06-D3(BJ)": -0.22, "rev-vdW-DF2": -0.07, "RPBE": -0.02}, "agreement": "The slab's 3 methods with dispersion agree on the sign, and span 0.15 eV, or 115% of r²SCAN+rVV10's value."}, {"quantity": "segregation energy to the sixth atomic layer", "definition": "As for the value before, at this site.", "eV": {"r²SCAN+rVV10": 0.01, "HSE06-D3(BJ)": -0.01, "rev-vdW-DF2": 0.01, "RPBE": 0.02}, "agreement": "The slab's 3 methods with dispersion lie on both sides of zero, and span 0.02 eV."}], "notes": ["HSE06-D3(BJ)'s values are less sure, since the program warned of the state “P in the third atomic layer (between the dimer rows)”, the state “P in the third atomic layer (under a dimer row)”, the state “P in the fourth atomic layer (between the dimer rows)”, the state “P in the fourth atomic layer (under a dimer row)”, the state “P in the sixth atomic layer” and the state “P in the ninth atomic layer” (gap may close)."], "states": {"about": "All of these are r²SCAN+rVV10's, unless a key names another method. An atom's number is its place in the cell, and a bonded neighbour is any atom within about 1.3 times the sum of the covalent radii, which at a saddle can be a mere contact. Bader's charges are left out where their basins were doubtful, and on a slab with covalent bonds between like atoms, where their signs can mislead. Löwdin's are on another scale, and are too positive by the electrons that their orbitals miss, as their mean shows. Atoms' moments are Hirshfeld's. A slab's gap and edges are those of the whole thin slab at its k-points, surface states and underside included, so they aren't the material's own. Those points omit Γ, so they can overstate even the slab's gap, and serve only to compare states. The dipole is the whole cell's, and is positive where its positive end is on top.", "each": [{"state": "P in the second atomic layer", "formula": "Si₂₀₇As₁₆PH₃₂", "forms_relaxed_by_dft": 4, "bonded_neighbours_Å": {"P23": "Si39 2.29, Si38 2.39, As7 2.50, As11 2.53"}, "loewdin_charges_e": {"P23": 0.04, "mean of all atoms": 0.04}, "moments_muB": {"cell": 1.0, "As11": 0.15, "As7": 0.12, "P23": 0.12}, "gap_eV": {"r²SCAN+rVV10": 0.19, "HSE06-D3(BJ)": 0.37}, "band_edges_from_the_vacuum_eV": {"r²SCAN+rVV10": {"highest_filled": -4.46, "lowest_empty": -4.27}, "HSE06-D3(BJ)": {"highest_filled": -4.45, "lowest_empty": -4.08}}, "dipole_e_Å": -0.61, "positions_Å": "As7 8.38 3.78 24.67; As11 8.41 7.77 24.69; P23 7.81 5.77 23.26; Si38 5.77 5.76 22.01; Si39 9.56 5.77 21.79"}, {"state": "P in the third atomic layer (between the dimer rows)", "formula": "Si₂₀₇As₁₆PH₃₂", "forms_relaxed_by_dft": 2, "bonded_neighbours_Å": {"P38": "Si54 2.37, Si58 2.37, Si22 2.41, Si23 2.42"}, "loewdin_charges_e": {"P38": -0.01, "mean of all atoms": 0.04}, "moments_muB": {"cell": 0.99}, "gap_eV": {"r²SCAN+rVV10": 0.08, "HSE06-D3(BJ)": 0.17}, "band_edges_from_the_vacuum_eV": {"HSE06-D3(BJ)": {"highest_filled": -4.23, "lowest_empty": -4.06}}, "dipole_e_Å": -0.54, "positions_Å": "Si22 3.66 5.77 23.22; Si23 7.87 5.76 23.22; P38 5.76 5.77 22.05; Si54 5.77 3.84 20.66; Si58 5.76 7.69 20.66"}, {"state": "P in the third atomic layer (under a dimer row)", "formula": "Si₂₀₇As₁₆PH₃₂", "forms_relaxed_by_dft": 2, "bonded_neighbours_Å": {"P39": "Si24 2.29, Si23 2.29, Si55 2.30, Si59 2.30"}, "loewdin_charges_e": {"P39": 0.03, "mean of all atoms": 0.04}, "moments_muB": {"cell": 0.71}, "gap_eV": {"r²SCAN+rVV10": 0.03, "HSE06-D3(BJ)": 0.09}, "dipole_e_Å": -0.42, "positions_Å": "Si23 7.88 5.77 23.19; Si24 11.34 5.76 23.19; P39 9.61 5.77 21.68; Si55 9.61 3.85 20.40; Si59 9.61 7.68 20.40"}, {"state": "P in the fourth atomic layer (between the dimer rows)", "formula": "Si₂₀₇As₁₆PH₃₂", "forms_relaxed_by_dft": 2, "bonded_neighbours_Å": {"P58": "Si42 2.38, Si38 2.38, Si74 2.38, Si75 2.38"}, "loewdin_charges_e": {"P58": -0.01, "mean of all atoms": 0.04}, "moments_muB": {"cell": 0.82}, "gap_eV": {"r²SCAN+rVV10": 0.04, "HSE06-D3(BJ)": 0.12}, "band_edges_from_the_vacuum_eV": {"HSE06-D3(BJ)": {"highest_filled": -4.13, "lowest_empty": -4.02}}, "dipole_e_Å": -0.45, "positions_Å": "Si38 5.77 5.78 22.07; Si42 5.76 9.60 22.07; P58 5.77 7.69 20.66; Si74 3.90 7.70 19.19; Si75 7.63 7.68 19.19"}, {"state": "P in the fourth atomic layer (under a dimer row)", "formula": "Si₂₀₇As₁₆PH₃₂", "forms_relaxed_by_dft": 2, "bonded_neighbours_Å": {"P59": "Si43 2.30, Si39 2.30, Si76 2.33, Si75 2.33"}, "loewdin_charges_e": {"P59": 0.02, "mean of all atoms": 0.04}, "moments_muB": {"cell": 0.75}, "gap_eV": {"r²SCAN+rVV10": 0.03, "HSE06-D3(BJ)": 0.11}, "band_edges_from_the_vacuum_eV": {"HSE06-D3(BJ)": {"highest_filled": -4.12, "lowest_empty": -4.02}}, "dipole_e_Å": -0.47, "positions_Å": "Si39 9.61 5.78 21.70; Si43 9.61 9.59 21.70; P59 9.61 7.69 20.41; Si75 7.62 7.69 19.20; Si76 11.60 7.68 19.20"}, {"state": "P in the sixth atomic layer", "formula": "Si₂₀₇As₁₆PH₃₂", "forms_relaxed_by_dft": 2, "bonded_neighbours_Å": {"P87": "Si102 2.33, Si71 2.35, Si75 2.35, Si103 2.37"}, "loewdin_charges_e": {"P87": 0.01, "mean of all atoms": 0.04}, "gap_eV": {"r²SCAN+rVV10": 0.02, "HSE06-D3(BJ)": 0.11}, "band_edges_from_the_vacuum_eV": {"HSE06-D3(BJ)": {"highest_filled": -4.2, "lowest_empty": -4.09}}, "dipole_e_Å": -0.56, "positions_Å": "Si71 7.63 3.85 19.19; Si75 7.62 7.68 19.19; P87 7.64 5.77 17.83; Si102 5.77 5.77 16.45; Si103 9.61 5.76 16.51"}, {"state": "P in the ninth atomic layer", "formula": "Si₂₀₇As₁₆PH₃₂", "forms_relaxed_by_dft": 2, "bonded_neighbours_Å": {"P139": "Si122 2.34, Si151 2.35, Si155 2.35, Si123 2.36"}, "loewdin_charges_e": {"P139": 0.02, "mean of all atoms": 0.04}, "gap_eV": {"r²SCAN+rVV10": 0.0, "HSE06-D3(BJ)": 0.1}, "band_edges_from_the_vacuum_eV": {"HSE06-D3(BJ)": {"highest_filled": -4.27, "lowest_empty": -4.17}}, "dipole_e_Å": -0.73, "positions_Å": "Si122 5.77 7.69 15.09; Si123 9.61 7.68 15.14; P139 7.70 7.69 13.75; Si151 7.70 5.77 12.40; Si155 7.69 9.61 12.40"}]}, "run_times": ["a run of our DFT code that needed more memory, 16 runs (256 atoms): 648 to 2,653 s each on 16 vCPUs (AMD EPYC, Intel Xeon).", "r²SCAN+rVV10 relaxation in our DFT code, with the learned potential PET-MAD choosing the steps, 16 runs (256 atoms): 543 to 2,363 s each on 32 vCPUs (AMD EPYC, Intel Xeon).", "r²SCAN+rVV10 single point in our DFT code, with a search for lower electronic states, 16 runs (256 atoms): 470 to 1,625 s each on 16 vCPUs (AMD EPYC, Intel Xeon).", "rev-vdW-DF2 single point in our DFT code, with a search for lower electronic states, 7 runs (256 atoms): 421 to 2,454 s each on 16 vCPUs (AMD EPYC, Intel Xeon).", "RPBE single point in our DFT code, with a search for lower electronic states, 7 runs (256 atoms): 431 to 1,440 s each on 16 vCPUs (AMD EPYC, Intel Xeon).", "HSE06-D3(BJ) single point in our DFT code, with a search for lower electronic states, 7 runs (256 atoms): 42 to 45 s each on one H100."]}